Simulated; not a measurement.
{"fragment": "CH3CNHCH3", "formula": "C3H7N", "face": "Ir(111)", "about": "Part of a network of reactions for the thermal atomic layer deposition of Ir on itself. The slab was cut from the crystal at rev-vdW-DF2's lattice (a = 3.859 Å), and is 11.1 Å thick, with its lowest 67% of atoms held. In rev-vdW-DF2's tests of this slab with Cl, CO and an adatom, a finer k-mesh than the energies' moved an energy of adsorption by up to 0.02 eV (1.0%), a wider cell (where the site was the same) by 0.05 eV (2.3%), and more held layers by 0.06 eV (2.9%), where the percentages are of those energies' mean size.", "method": "Plane-wave PAW DFT. rev-vdW-DF2 made the structures and vibrations, from starts that learned potentials proposed, and r²SCAN+rVV10, optB88-vdW and RPBE are single points on those structures. optB88-vdW is close kin to rev-vdW-DF2, so their agreement shows little, and RPBE has no dispersion, so it binds large fragments too weakly. A star marks what is adsorbed. Each fragment is alone in its cell on a clean face, where a film that grows is crowded and rough. Energies are electronic, with no zero-point energy unless they say so. The slab is Ir96, with its lowest 64 atoms held, in a cell of 1.03 nm² by 30 Å, with a dipole correction. Its k-mesh is 2×2 shifted for structures and 3×3 shifted for energies, which are extrapolated from a Gaussian smearing of 0.2 eV. Each energy had a search for lower electronic states. rev-vdW-DF2's also tested for a magnet, and the other methods have spin only where it found one. Free molecules and solids were relaxed in rev-vdW-DF2 too, in cells and meshes of their own, and each method has one cutoff for them and the slab. Atoms count as bonded within 1.22 times the sum of their covalent radii plus 0.1 Å, and hollows of different stacking aren't told apart. Wavenumbers are with the slab held still, so by the reduced mass the stretch of a bond to one of its atoms is too low, by up to about half where that atom is much the lighter.", "search": "The learned potential PET-MAD relaxed 112 starts, which were made by docking it at random sites. It then tried 64 changes to the lowest. Another learned potential relaxed 144 more starts. DFT relaxed 2 of the proposed structures.", "known_errors": ["Against 9 binding energies of H, O and small molecules on Ru, Rh and Ir, derived from measurements, the mean absolute error was 0.33 eV (29% of the mean size) in rev-vdW-DF2, 0.49 (43%) in r²SCAN+rVV10, 0.33 (29%) in optB88-vdW and 0.29 (25%) in RPBE. In rev-vdW-DF2, all of them were too strong. RPBE's error is mostly that of NH₃ and two alkanes, which it binds too weakly or not at all. In rev-vdW-DF2, 7 differences between them of over 0.2 eV (0.61 on average) were 25% off, and 100% had the right sign. So rev-vdW-DF2 missed our pass mark (0.2 eV and 25%, with differences under 50% off and 85% right in sign). Trends between faces are barely tested. No measured case had a halogen, a precursor or a large ligand, or was on Mo or a compound.", "A random 75 early fragments were searched again, about three times as hard and from another seed. In rev-vdW-DF2 that found a state over 0.1 eV lower (3% of a mean formation energy) in 6 of them, by at most 0.8 eV. The larger ones among them had had about 50 to 65 starts on PET-MAD, where later ones have 112."], "formation_energy_eV": {"reaction": "3 CH4(g) + NH3(g) → CH3CNHCH3* + 4 H2(g)", "rev-vdW-DF2": 1.28, "r²SCAN+rVV10": 1.39, "optB88-vdW": 1.32, "RPBE": 2.97, "range": "1.69 eV, 97% of their mean size (0.11 eV without RPBE)", "signs": "agree"}, "in_rev-vdW-DF2": {"bonded": "C to 2 Ir; N to 1 Ir", "bonds_to_the_slab_Å": {"C5–Ir(s)": [2.09, 2.09], "N6–Ir(s)": [2.13]}, "own_bonds_Å": {"C1–C5": 1.51, "C5–N6": 1.49, "N6–C8": 1.48}, "bader_charge_e": -0.03, "bader_charges_e": {"C1": 0.03, "C5": 0.04, "N6": -0.92, "C8": 0.28}, "work_function_eV": {"clean": 5.75, "with_it": 4.58}, "d_band_centre_of_the_bonded_atoms_when_clean_eV": -2.13, "largest_move_of_a_slab_atom_Å": 0.12, "wavenumbers_cm-1": "124 146 152 215 225 273 303 324 401 522 572 791 945 974 990 1048 1064 1115 1138 1340 1344 1381 1400 1408 1427 1436 2899 2937 2963 2982 3010 3042 3279", "poses_and_their_eV_above_it_on_the_structures_mesh": [["C to 2 Ir; N to 1 Ir", 0.0], ["C to 1 Ir", 0.31]], "structure_Å": "C1 0.00 0.00 2.89; H2 -0.95 0.46 2.57; H3 -0.24 -0.86 3.54; H4 0.55 0.75 3.48; C5 0.80 -0.45 1.68; N6 2.03 -1.20 2.05; H7 1.76 -2.13 2.41; C8 2.96 -0.57 3.01; H9 2.50 -0.51 4.01; H10 3.21 0.44 2.65; H11 3.88 -1.17 3.06; Ir(s) -0.11 -1.48 0.11; Ir(s) 1.25 0.87 0.12; Ir(s) 2.68 -1.52 0.05"}, "run_times": ["a search for a fragment's poses with the learned potential PET-MAD (107 atoms): 599 s on 16 vCPUs (AMD EPYC).", "relaxations with a learned potential, and not DFT (107 atoms): 19 s on one shared H100.", "rev-vdW-DF2 relaxation of a slab, 3 runs (96 to 107 atoms): 58 to 485 s each on 16 vCPUs (AMD EPYC).", "rev-vdW-DF2 single point on a slab, with a search for lower electronic states, 3 runs (96 to 107 atoms): 37 to 588 s each on 16 vCPUs (AMD EPYC).", "r²SCAN+rVV10 single point on a slab, with a search for lower electronic states, 2 runs (96 to 107 atoms): 256 to 276 s each on 16 vCPUs (AMD EPYC).", "optB88-vdW single point on a slab, with a search for lower electronic states, 2 runs (96 to 107 atoms): 70 to 194 s each on 16 vCPUs (AMD EPYC, Intel Xeon).", "RPBE single point on a slab, with a search for lower electronic states, 2 runs (96 to 107 atoms): 52 to 60 s each on 16 vCPUs (AMD EPYC).", "rev-vdW-DF2 force constants of an adsorbate by finite differences in the DFT code, 2 runs (107 atoms): 802 to 2,844 s each on 16 vCPUs (AMD EPYC, Intel Xeon)."]}